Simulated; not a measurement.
{"formula": "Ag3BiO3", "space_group": "I4_1", "property": "relaxed structure and formation energy", "method": {"name": "r²SCAN", "program": "dft", "known_error": "On oxides and halides in our tests, it missed measured formation enthalpies by 0.07 eV per atom and volumes by 1% on average. Its competing phases and elements may have used any of our builds. Put on one zero, their energies agreed within 0.13 meV per atom in nine of ten, but about one magnetic run in fifty ended in another state."}, "notes": ["A learned potential took the relaxation's first steps, and DFT finished it. No distortion of lower symmetry was looked for, except any that an order of spins or orbitals brings, so the crystal may be unstable against one.", "The values with spin–orbit coupling rest on a further run, with no atom moved. All the others leave it out. In our tests on four compounds of Pb, formation energies lay 0.12 eV per atom below measured enthalpies on average without the coupling, and 0.03 below with it.", "The hull is built from a list of measured and predicted phases of these elements, in the same method. Most of those were relaxed by a learned potential and then loosely by DFT, which in a few left the potential's cell as it was.", "In our tests the cohesive energies of 22 transition metals missed by 0.4 eV per atom on average, and a compound carries its elements' errors in proportion.", "Without spin–orbit coupling, which lowers free atoms of Tl, Pb, Bi and Po, the cohesive energy is too high.", "A label such as Ag1 counts that element's sites, in the structure's order.", "The formation energy is relative to fcc Ag, rhombohedral Bi and O₂ molecules.", "Our list of phases has no other structure of this formula, so none was compared.", "r²SCAN puts Cu's and Ag's filled d levels too high, so such a compound's gap is typically 0.8 to 1.5 eV too narrow, and can close."], "values": {"formation_energy_eV_per_atom": -0.565, "energy_above_hull_meV_per_atom": 3, "cohesive_energy_eV_per_atom": 3.34, "band_gap_eV": 1.87, "gap_is_direct": false, "least_direct_gap_eV": 1.9, "density_g_per_cm3": 8.62, "volume_Å3_per_atom": 15.98, "magnetic_order": "none", "formation_energy_with_spin_orbit_eV_per_atom": -0.505, "band_gap_with_spin_orbit_eV": 1.79, "least_direct_gap_with_spin_orbit_eV": 1.83, "dimensions_of_bonding": 3, "is_polar": true, "nearest_neighbours_Å": {"Bi–O": 2.06, "Ag–O": 2.13}, "neighbours": {"Ag1 and Ag2": "2 O at 2.13 to 2.15 Å (164 to 168° apart) and 4 Ag at 2.64 to 3.14 Å", "Ag3": "3 O (1 at 2.16, 1 at 2.22 and 1 at 2.50 Å, the nearest two 169° apart) and 3 Ag (1 at 2.98, 1 at 3.01 and 1 at 3.13 Å)", "Ag4": "3 O (1 at 2.13, 1 at 2.16 and 1 at 2.67 Å, the nearest two 171° apart) and 4 Ag (1 at 2.92, 1 at 3.00 and 2 at 3.15 Å)", "Ag5": "2 O at 2.13 and 2.14 Å (173° apart) and 2 Ag at 2.95 and 2.98 Å [1 more O at 3.13 Å]", "Ag6": "2 O at 2.13 and 2.14 Å (174° apart) and 6 Ag at 2.77 to 3.15 Å", "Bi1 and Bi2": "5 O (3 at 2.06 to 2.24 and 2 at 2.50 to 2.62 Å)", "O1 and O2": "1 Bi at 2.06 to 2.07 Å and 3 Ag (2 at 2.14 to 2.22 and 1 at 2.50 to 2.67 Å)", "O3, O5 and O6": "2 Ag at 2.13 to 2.16 Å and 2 Bi (1 at 2.22 to 2.23 and 1 at 2.54 to 2.62 Å)", "O4": "2 Ag at 2.13 and 2.14 Å and 2 Bi at 2.24 and 2.50 Å"}, "shortest_distances_of_other_pairs_Å": {"Ag–Bi": 3.4, "Bi–Bi": 3.66}, "lowest_mixture_of_other_formulas": [{"formula": "Ag5BiO4", "space_group": "P2_1/c", "share_of_atoms": 0.857, "formation_energy_eV_per_atom": -0.448, "structure_is_from": "the Materials Project"}, {"formula": "Bi2O3", "space_group": "P2_1/c", "share_of_atoms": 0.143, "formation_energy_eV_per_atom": -1.284, "structure_is_from": "the Materials Project"}], "energy_above_that_mixture_meV_per_atom": 3}, "measured": ["Measured at an unlisted temperature: a = 14.192 Å and c = 8.800 Å (Bortz and Jansen, Zeitschrift für anorganische und allgemeine Chemie, 1993; COD 1509921). The relaxed volume is 1.0% larger. In the measured cell, the relaxed fractional coordinates put every atom within 0.12 Å of its measured place.", "Measured: volume 15.83 Å³/atom (diffraction)."], "structure": {"cell": {"a": 14.276, "c": 8.783}, "sites": [["Ag", "8b", 0.0001, 0.2295, 0], ["Ag", "8b", 0.0263, 0.5886, 0.1168], ["Ag", "8b", 0.054, 0.4095, 0.7849], ["Ag", "8b", 0.0595, 0.9169, 0.2253], ["Ag", "8b", 0.1449, 0.1965, 0.7666], ["Ag", "8b", 0.1492, 0.7158, 0.2464], ["Bi", "8b", 0.0986, 0.7783, 0.6299], ["Bi", "8b", 0.0994, 0.2716, 0.3777], ["O", "8b", 0.0376, 0.9075, 0.6637], ["O", "8b", 0.0354, 0.3994, 0.3377], ["O", "8b", 0.0443, 0.2822, 0.6525], ["O", "8b", 0.0429, 0.7945, 0.3617], ["O", "8b", 0.1254, 0.245, 0.1317], ["O", "8b", 0.1277, 0.7558, 0.8762]], "relaxed_in": "r²SCAN", "before_relaxation": {"source": "a measured one from the Crystallography Open Database", "space_group": "I4_1", "cell": {"a": 14.192, "c": 8.8}, "sites": [["Ag", "8b", 0.0006, 0.2239, 0], ["Ag", "8b", 0.0197, 0.5905, 0.1129], ["Ag", "8b", 0.0539, 0.4114, 0.779], ["Ag", "8b", 0.0614, 0.9191, 0.2281], ["Ag", "8b", 0.1467, 0.1994, 0.7645], ["Ag", "8b", 0.1479, 0.7149, 0.2461], ["Bi", "8b", 0.0983, 0.7789, 0.6426], ["Bi", "8b", 0.0997, 0.2708, 0.3838], ["O", "8b", 0.0314, 0.9077, 0.6649], ["O", "8b", 0.0407, 0.3997, 0.3338], ["O", "8b", 0.0421, 0.2859, 0.648], ["O", "8b", 0.0444, 0.7956, 0.3656], ["O", "8b", 0.1252, 0.2482, 0.129], ["O", "8b", 0.1265, 0.7557, 0.8744]]}}, "notes_on_the_results": {"notes": ["Through their 2 O, Ag1, Ag5 and Ag6 each share corners with 2 Ag (Ag–O–Ag 95 to 103°) and 4 Bi. Through its 2 O, Ag2 shares corners with 4 Ag (Ag–O–Ag 85 to 126°) and 2 Bi. Through their 3 O, Ag3 and Ag4 each share an edge with 1 Ag, and corners with 3 Ag (Ag–O–Ag 85 to 126°) and 4 Bi. Through its 5 O, each Bi shares an edge with 1 Bi, and corners with 11 Ag and 2 Bi (Bi–O–Bi 103 to 104°).", "The relaxed crystal is itself among the listed phases, one from the Materials Project, and the Materials Project or the COD lists a sample in its space group.", "No moments survive from a start with parallel spins.", "The band gap is indirect, from the zone-boundary point k = (0.5, 0, 0.5) to a point near k = (0, 0, 0.67). At their nearest, the two edges' k-points lie 0.25 Å⁻¹ apart. The least direct gap lies at a point near k = (0, 0, 0.62). Here k is in the reciprocal axes of the conventional cell."]}, "run_times": {"relaxation_and_ground_state": ["The learned potential PET-MAD, first guess at the structure, which DFT may not use (56 atoms): 16 s on 4 vCPUs (Intel Xeon).", "r²SCAN single point, 3 runs (56 atoms): from 17 s (45 k-points) to 47 s (3×3×3 k-mesh, spin-polarised) on 16 vCPUs (AMD EPYC), summing to 86 s.", "r²SCAN relaxation (56 atoms, 3×3×3 k-mesh, 6 steps): 45 s on 16 vCPUs (AMD EPYC).", "r²SCAN single point with band energies, 2 runs (56 atoms, 3×3×3 k-mesh): 69 s (bands at 29 k-points) and 99 s (bands at 40 k-points) on 16 vCPUs.", "r²SCAN+SOC single point with band energies (56 atoms, 3×3×3 k-mesh, bands at 10 k-points): 2.8 min on 16 vCPUs (AMD EPYC).", "Together these used 2.1 vCPU-hours."]}}